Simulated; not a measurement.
{"formula": "Tl2Y2PaSe6", "space_group": "C2/m", "property": "refractive index and optical absorption", "method": {"name": "r²SCAN+rVV10 by independent particles, moved to HSE06's gap, without excitons, local fields, phonons or spin–orbit coupling", "program": "dft", "known_error": "We have no test on magnets, and in our tests on 54 other crystals with direct gaps over 1.2 eV, it missed the refractive index measured below the gap by 3% on average."}, "notes": ["Spin–orbit coupling, which is left out, splits a partly filled f shell, and may change the gap and this spectrum markedly.", "The onsets share the error of HSE06's gap. We have no test on such magnets, and in our tests on four magnetic dioxides of actinides HSE06 missed the measured gap by 0.3 eV on average.", "Coordinates of k are in the reciprocal axes of the conventional cell.", "The remaining notes are on the crystal's structure and ground state.", "Few compounds of Pa have been made, so a missing competing phase is likelier than usual.", "A partly filled 5f shell has several states in r²SCAN, and a calculation can end in one that is up to 0.1 eV per atom above the lowest, with another gap and another ranking of the magnetic orders.", "r²SCAN puts the filled 5f levels of protactinium too high and the empty ones too low, so the real gap may be much wider than r²SCAN's.", "With spin–orbit coupling a gap in r²SCAN+rVV10 is usually too narrow, so it needn't be nearer the real one than the gap without.", "r²SCAN+rVV10 can choose the wrong magnetic order, or give one to a crystal that really has none."], "caution": "Some of these results are doubtful; see the notes after them.", "values": {"refractive_index_at_long_wavelengths": 2.41, "electronic_permittivity": 5.83, "refractive_index_at_589_nm": 2.59, "refractive_index_at_589_nm_by_polarisation": {"perpendicular to the ab plane": 2.52, "along a": 2.62, "along b": 2.65}, "birefringence_at_long_wavelengths": 0.044, "birefringence_at_589_nm": 0.127, "abbe_number": null, "onset_of_direct_absorption_at_1_per_μm_eV": 2.24, "onset_above_band_gap_eV": 0.06, "onset_of_direct_absorption_at_10_per_μm_eV": 4.27, "direct_absorption_at_589_nm_per_μm": 0, "efficiency_of_an_ideal_solar_cell_0.5_μm_thick_by_direct_absorption_percent": 12.9}, "structure": {"cell": {"a": 7.17, "b": 12.44, "c": 8.064, "beta": 107.38}, "sites": [["Tl", "4g", 0, 0.167, 0], ["Y", "4h", 0, 0.3331, 0.5], ["Pa", "2c", 0, 0, 0.5], ["Se", "4i", 0.2635, 0, 0.2939], ["Se", "8j", 0.2347, 0.1662, 0.7055]], "relaxed_in": "r²SCAN+rVV10", "starting_structure": "a calculated one from the Alexandria database"}, "ground_state": {"method": "r²SCAN+rVV10", "program": "dft", "energy_above_hull_meV_per_atom": 24, "magnetic_order": "ferromagnetic", "kind_of_order_is_decided_in_this_method": false}, "notes_on_the_results": {"notes": ["Every transition is moved up by 1.42 eV, which makes the least direct gap 2.20 eV, as in HSE06. That is also its band gap, to within 0.02 eV.", "The transition across r²SCAN+rVV10's least direct gap, at a point near k = (0.08, 1, −0.34), is forbidden or nearly so: its Kane energy 2|p|²/m is under 0.01 eV. The first transition at that point whose mean Kane energy is 1 eV or more lies 2.32 eV higher.", "Some polarisation reaches 1 per μm at 2.23 eV, and at 2.32 eV all of them do, a spread of 0.09 eV. The first polarisation lies perpendicular to the bc plane and the last perpendicular to the ab plane, 69° apart.", "Up to 9 eV, the mean ε₂, smoothed by 0.1 eV, has peaks of 0.85 at 2.4 eV and 11 at 6.6 eV.", "The mean index doesn't rise from 656 nm to 486, where it is 2.54 and 2.53, so it has no Abbe number.", "Sunlight (AM1.5G) offers 10.9 mA/cm² above the band gap of 2.18 eV, of which a film 500 nm thick on a mirror, with no reflection at its front, absorbs 7.5. With only the radiative loss of a perfect absorber with that gap, a film's efficiency would be 12.9%. That is as uncertain as the absorption near the edge.", "The shift exceeds the gap that it corrects, so the strength of the absorption near the edge is uncertain. Where that absorption is strong, the index is uncertain too, even at long wavelengths. In a magnet one shift for all transitions is crude, and those within an ion's own shell, which colour many such crystals, are missing. With Tl and Pa, spin–orbit coupling could lower the edge by anything from almost nothing to about 1.2 eV, and no value from this spectrum is corrected for that. If p, d or f levels of Tl and Pa form a band edge, spin–orbit coupling mixes them, which can brighten a weak or forbidden transition, though not one that parity forbids, and can shrink the spread between polarisations. r²SCAN+rVV10 misplaces the f levels of Pa, so the transitions from or to them are unreliable.", "The remaining notes are on the crystal's structure and ground state.", "The ground state's moments on protactinium are the spins alone, without the orbital moments that spin–orbit coupling brings. The real moments on protactinium, and their order, may be quite different, or they may vanish.", "The magnetic order is undecided, since the lowest states are too close to rank with confidence."]}, "run_times": {"this_property": ["HSE06 single point with band energies, 2 runs (11 atoms, 3×3×3 k-mesh, bands at 6 k-points, spin-polarised): 6.4 to 10 min each on 16 vCPUs (Intel Xeon).", "PBEsol+U single point, 2 runs (11 atoms, 8 k-points, spin-polarised): 21 to 85 s each on 4 vCPUs (Intel Xeon).", "PBEsol+U search for the lowest filling of the orbitals (11 atoms, 8 k-points, spin-polarised, light settings): 48 s on 4 vCPUs (Intel Xeon).", "r²SCAN+rVV10 single point with independent-particle optics, 2 runs (11 atoms, 108 k-points, spin-polarised): 88 s (1 k-point for the optics, 41 empty bands) and 14 min (82 empty bands, k·p interpolation between the k-points) on 16 vCPUs (Intel Xeon).", "Together these used 8.7 vCPU-hours."]}}